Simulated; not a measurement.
{"formula": "Y2Pt", "space_group": "Pnma", "property": "surface energy and work function", "of": {"face": "(1 0 0)", "terminations": ["half a plane of Y, with Y at 0.12 Å beneath it as cut", "half a plane of Y, with Y at 0.96 Å and Pt at 1.66 Å beneath it as cut"]}, "method": {"name": "r²SCAN on a slab", "program": "dft", "known_error": "In our r²SCAN tests, work functions were 0.2 eV too low on average and up to 0.7 (37 faces of 16 crystals), and five elements' mean surface energies within 21% of measurement; compounds' are untested."}, "notes": ["The surface stress is rough: in our test on one face of a metal, it went from 0.8 to 1.9 N/m with the mesh and the thickness.", "The cut leaves half of one plane on each side, and a face that ends in a whole plane can have very different values.", "The cut breaks 17.7 Y–Y (3.41 to 3.54 Å) and 13.0 Y–Pt (2.81 to 3.06 Å) bonds per nm², for the two new faces together.", "The slab's two sides differ, so its energy and stress are their means, and any pair of numbers is in the order of the terminations.", "The slab is bare and stoichiometric. A learned potential (PET-OMat) chose its cut and starting positions, from which r²SCAN relaxed it, with its middle held. A reconstruction may have been missed, and no other thickness was tried.", "The values leave out spin–orbit coupling."], "structure": {"cell": {"a": 7.151, "b": 4.802, "c": 8.8}, "sites": [["Y", "4c", 0.0085, 0.25, 0.166], ["Y", "4c", 0.1428, 0.25, 0.5826], ["Pt", "4c", 0.2412, 0.25, 0.9083]], "relaxed_in": "r²SCAN", "starting_structure": "a calculated one from the Materials Project", "slab": {"atoms": 48, "thickness_A": 14.3, "surface_cell": {"a": 8.8, "b": 9.6, "gamma": 90.0}}}, "values": {"mean_surface_energy_J_per_m2": 1.24, "work_function_eV": [2.75, 2.75], "mean_tensile_surface_stress_averaged_over_directions_N_per_m": 2.1, "outer_atoms_move_out_from_slab_middle_A": [{"Y": -0.16}, {"Y": -0.4}]}, "ground_state": {"method": "r²SCAN", "program": "dft", "energy_above_hull_meV_per_atom": 0, "magnetic_order": "none"}, "notes_on_the_results": {"notes": ["Another cut of this face gives 1.23 J/m², as the mean of its two sides.", "Another cut of this face gives 1.27 J/m²."]}, "run_times": {"this_property": ["The learned potential PET-OMat, first guess at the structure, which DFT may not use (12 atoms): 7 s on 4 vCPUs (AMD EPYC).", "The learned potential PET-OMat, screening and relaxations of candidate slabs, 3 runs (at most 112 atoms): from 34 s (1 face) to 3.2 min (13 faces) on 16 vCPUs, summing to 4.8 min.", "r²SCAN relaxation in a fixed cell, 5 runs (cell with vacuum): from 36 s (24 atoms, 40 k-points, 5 steps) to 3.3 min (48 atoms, 20 k-points, 6 steps) on 16 vCPUs, summing to 8.9 min.", "r²SCAN single point, 9 runs: from 20 s (12 atoms, 784 k-points) to 2.5 min (48 atoms, 42 k-points, cell with vacuum) on 16 vCPUs (AMD EPYC), summing to 9.2 min.", "Together these used 6.1 vCPU-hours.", "These runs were for 5 cuts of its faces together."]}}